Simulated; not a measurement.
{"material": "amorphous SiO₂/largely crystalline HfO₂ with an oxide layer of 50% Nd and 50% Sc", "family": "dipole layers between amorphous silica and largely crystalline hafnia", "design": {"dopant": "Sc", "codopant": "Nd", "share": 50}, "added_cations_1e14_per_cm2": {"Nd": 3.63, "Sc": 3.63}, "method": "Learned potentials made this structure. NEP89 quenched the two films, and PET-MAD relaxed them, and then, with every mass set to 25 u, melted the middle of the stack at 5000 K, held it at 3200 K for 4.5 ps, cooled it to 1400 K in 9 ps and then to 100 K, and relaxed it. r²SCAN in our DFT code at 500 eV (PAW, Γ point, dipole correction) then relaxed it for up to 12 steps, towards 0.12 eV/Å. Atoms tagged 0 stayed where the potentials put them, and those tagged 2 moved as one body. The undoped stacks' and crystalline oxides' values were calculated beforehand in our DFT code, with the same PAW files. A threshold shift is the vacuum step of a blank, which is the same stack with a layer of HfO₂, less this stack's. The learned potential is poor for open 4f shells, so it melted La in place of Nd, and only the DFT relaxation tells the two apart. There Nd is trivalent, with its 4f electrons held in the core, so their levels are left out of the gap.", "check_against_measurements": "This method missed its check: for six elements, differences between mean shifts were 0.32 V off, where 0.25 was allowed and predicting no change gives 0.44. That supports a large change's direction, and not its size. The other quantities are unchecked. No measured shift was compared for Nd. Measured with Sc alone, in other stacks: −0.05 V for a whole film of its oxide, with fixed charge taken out (Adachi et al., ECS Transactions 11(4), 157, 2007).", "limits": "There is no silicon channel, gate metal or fixed charge, and the layer was put at the interface by hand. The potentials have no explicit long-range electrostatics. PET-MAD's energies favour large dipoles more than r²SCAN's do, so it probably exaggerates differences between layers. The slab's free faces can set its gap. The melt's height is fixed by an assumed volume for each oxide, which the added thickness mostly repeats.", "note": "This is one small glass. Its step scatters from glass to glass by 0.6 to 1.2 V, depending on the layer, so only the mean of many is a prediction. A state's shares are as our DFT code divides it among the atoms, and another division would give other shares.", "caution": "Some of these results are doubtful; see the notes after them.", "zero_of_the_shifts": "The blank only adds HfO₂ to HfO₂, which should shift nothing, yet its vacuum step lies 0.26 ± 0.05 V from that of the stack with no layer, for an unknown cause. So the zero of these shifts is unsure by about that much, and those from the blank were mostly more negative than the measured ones.", "threshold_shift_of_all_cells_V": {"mean": -0.433, "standard_error": 0.063, "cells": 128, "mean_from_the_stack_with_no_layer": -0.168}, "r2SCAN": {"vacuum_step_hafnia_less_silica_eV": -1.547, "slab_gap_eV": 4.189, "highest_filled_state_shares": {"O": 0.95, "Si": 0.04, "Hf": 0.0, "Nd": 0.01, "Sc": 0.0}, "lowest_empty_state_shares": {"O": 0.44, "Si": 0.02, "Hf": 0.17, "Nd": 0.11, "Sc": 0.26}, "threshold_shift_V": -0.397, "largest_force_left_eV_per_angstrom": 0.081, "dopants": {"Nd": {"effective_coordination_number": 5.46, "oxygen_bond_angstrom": 2.374, "share_of_its_oxygens_on_Si": 0.76, "share_of_its_oxygens_on_Hf": 0.14}, "Sc": {"effective_coordination_number": 4.31, "oxygen_bond_angstrom": 2.03, "share_of_its_oxygens_on_Si": 0.41, "share_of_its_oxygens_on_Hf": 0.47}}, "Si_O_Si_bridges": 40, "oxygens_on_one_Si": 16, "O_O_bonds": 0}, "structure_from_the_learned_potentials": {"cell_angstrom": [10.5, 10.5, 29.0], "elements": "O O O O O Si Si O Si Si Si Si O O O O O O Si O O O Si O Si Si O Si Si O O O O O O Si O O O O Si O O O O Si Si Si O O O Si Si Si O O O O O O O Si O O O Si O O Si Si O O Hf Hf O Hf Hf O Hf O O O O O Hf O O O O Hf O O Hf Hf Hf Hf Hf O Hf O O Hf Hf O O O O O O O O Hf O O Hf O Hf O O O O O Hf O O Hf O O O O O Hf O O O O Hf O Hf O O O Hf O O O O O Nd Nd O Sc Nd O Nd Sc O O O Sc Sc O O O", "tags": "11100010101011010011110001001100010111001110101101010011110111000111000021212112221112111112212111112221211122222222222121111112212221112112122211111111111111111111", "positions_angstrom": [[7.067, 0.653, 9.744], [1.598, 7.486, 10.48], [7.434, 6.071, 12.04], [3.056, 2.138, 5.316], [9.836, 2.84, 7.609], [6.588, 8.017, 8.565], [8.884, 5.809, 12.596], [6.633, 6.939, 7.361], [3.51, 9.777, 9.965], [5.746, 5.693, 6.873], [5.756, 1.329, 10.438], [9.728, 3.36, 6.054], [9.151, 10.164, 10.639], [6.347, 3.821, 15.601], [7.892, 8.933, 8.411], [3.818, 1.584, 17.674], [4.562, 0.267, 6.483], [6.863, 2.815, 7.549], [7.598, 7.267, 16.298], [0.437, 0.691, 12.25], [5.48, 1.379, 12.082], [6.386, 7.381, 10.013], [1.737, 2.535, 6.15], [1.404, 1.349, 7.226], [3.181, 6.99, 6.729], [1.823, 6.262, 9.515], [0.522, 5.616, 8.558], [4.098, 9.515, 7.35], [1.075, 4.844, 12.045], [3.9, 1.978, 14.258], [2.936, 9.624, 8.501], [5.341, 8.984, 8.239], [10.031, 4.957, 6.18], [2.165, 10.1, 10.815], [1.696, 6.51, 6.328], [1.511, 1.059, 11.066], [6.32, 8.768, 12.333], [4.234, 8.612, 10.778], [3.284, 7.019, 8.363], [5.412, 4.876, 8.235], [3.983, 1.241, 12.812], [0.746, 1.629, 9.738], [4.702, 6.648, 12.194], [1.871, 3.975, 6.918], [2.744, 1.845, 11.843], [6.883, 3.196, 5.954], [2.699, 5.629, 14.842], [9.509, 2.978, 13.279], [3.531, 8.483, 6.227], [9.405, 6.906, 13.637], [0.426, 2.668, 5.194], [5.564, 7.74, 11.369], [5.512, 3.273, 8.349], [0.095, 1.511, 8.181], [10.167, 5.541, 11.626], [8.742, 6.136, 16.479], [1.984, 4.966, 10.669], [0.525, 3.399, 12.695], [6.562, 4.777, 5.824], [4.447, 0.582, 9.9], [8.801, 10.025, 13.336], [8.371, 10.283, 9.201], [9.449, 0.382, 8.084], [4.343, 6.039, 6.149], [8.344, 2.953, 5.346], [9.313, 0.395, 12.083], [5.649, 2.851, 9.901], [6.851, 7.257, 17.792], [0.892, 5.282, 7.02], [4.426, 1.811, 6.107], [4.299, 2.592, 7.53], [5.72, 2.302, 5.259], [7.43, 1.822, 23.376], [0.51, 2.862, 19.665], [2.177, 0.679, 23.796], [0.401, 8.074, 19.667], [3.93, 1.829, 23.376], [9.124, 9.468, 20.164], [9.262, 0.36, 18.613], [2.174, 5.932, 23.804], [0.427, 3.082, 21.797], [9.177, 8.372, 23.745], [8.27, 8.712, 15.863], [0.428, 4.222, 18.169], [4.007, 2.826, 19.525], [5.682, 0.678, 23.799], [4.118, 4.21, 17.952], [5.641, 6.922, 19.967], [2.116, 9.472, 20.118], [7.53, 2.972, 19.635], [0.471, 1.484, 18.072], [0.425, 5.608, 21.989], [3.925, 7.082, 23.373], [2.099, 0.21, 18.396], [9.178, 9.74, 22.267], [5.638, 5.582, 18.508], [7.315, 8.336, 19.642], [5.637, 4.216, 20.115], [9.339, 5.517, 18.311], [0.507, 6.751, 18.108], [9.175, 5.93, 23.806], [0.426, 1.825, 23.376], [5.679, 9.743, 22.271], [5.824, 1.768, 19.312], [5.677, 5.934, 23.803], [5.641, 9.475, 20.125], [0.327, 9.51, 18.259], [2.305, 1.702, 19.825], [7.43, 0.357, 21.978], [5.677, 3.121, 23.751], [9.178, 3.117, 23.759], [2.176, 9.746, 22.267], [2.174, 8.373, 23.739], [0.426, 8.334, 21.786], [7.428, 7.079, 23.376], [0.426, 0.36, 21.981], [9.177, 4.489, 22.284], [7.437, 3.08, 21.797], [5.673, 8.375, 23.745], [3.908, 4.562, 14.781], [3.928, 8.334, 21.787], [2.272, 4.223, 19.983], [2.129, 5.517, 18.268], [2.211, 6.939, 19.855], [3.245, 7.184, 14.806], [5.552, 0.224, 17.837], [5.217, 9.37, 16.223], [7.432, 8.329, 21.789], [3.926, 5.607, 21.99], [8.223, 2.046, 17.844], [3.931, 0.36, 21.983], [5.677, 4.495, 22.281], [2.179, 3.12, 23.751], [8.998, 7.023, 19.612], [9.228, 4.243, 20.103], [9.238, 1.696, 20.086], [0.425, 7.081, 23.373], [1.918, 5.402, 16.212], [3.904, 8.092, 19.753], [9.176, 0.674, 23.797], [2.272, 10.028, 16.403], [7.429, 5.606, 21.99], [2.174, 4.493, 22.28], [3.929, 3.082, 21.794], [1.859, 5.567, 13.33], [8.634, 4.342, 13.411], [3.869, 9.502, 18.306], [3.903, 6.841, 17.908], [6.429, 9.658, 14.328], [2.535, 8.042, 12.545], [6.487, 7.037, 15.142], [3.574, 8.408, 16.446], [1.619, 0.709, 14.685], [8.76, 1.939, 12.217], [5.976, 5.327, 13.697], [9.713, 8.564, 14.443], [7.431, 9.924, 18.264], [6.195, 1.285, 16.151], [9.496, 2.263, 14.737], [7.78, 2.558, 16.014], [4.615, 2.932, 15.971], [7.398, 4.554, 18.278], [1.029, 9.159, 14.092], [3.616, 10.217, 13.238]]}, "structure_after_r2SCAN": {"cell_angstrom": [10.5, 10.5, 29.0], "elements": "O O O O O Si Si O Si Si Si Si O O O O O O Si O O O Si O Si Si O Si Si O O O O O O Si O O O O Si O O O O Si Si Si O O O Si Si Si O O O O O O O Si O O O Si O O Si Si O O Hf Hf O Hf Hf O Hf O O O O O Hf O O O O Hf O O Hf Hf Hf Hf Hf O Hf O O Hf Hf O O O O O O O O Hf O O Hf O Hf O O O O O Hf O O Hf O O O O O Hf O O O O Hf O Hf O O O Hf O O O O O Nd Nd O Sc Nd O Nd Sc O O O Sc Sc O O O", "tags": "11100010101011010011110001001100010111001110101101010011110111000111000021212112221112111112212111112221211122222222222121111112212221112112122211111111111111111111", "positions_angstrom": [[7.106, 0.681, 9.728], [1.584, 7.457, 10.445], [7.651, 6.157, 11.845], [3.056, 2.138, 5.316], [9.836, 2.84, 7.609], [6.588, 8.017, 8.565], [9.111, 5.873, 12.339], [6.633, 6.939, 7.361], [3.496, 9.809, 9.957], [5.746, 5.693, 6.873], [5.8, 1.332, 10.438], [9.728, 3.36, 6.054], [9.208, 10.174, 10.591], [6.468, 3.936, 15.268], [7.892, 8.933, 8.411], [3.956, 1.723, 17.318], [4.562, 0.267, 6.483], [6.863, 2.815, 7.549], [7.676, 7.433, 15.916], [0.461, 0.8, 12.181], [5.546, 1.448, 12.088], [6.311, 7.326, 9.963], [1.737, 2.535, 6.15], [1.404, 1.349, 7.226], [3.181, 6.99, 6.729], [1.901, 6.304, 9.419], [0.522, 5.616, 8.558], [4.098, 9.515, 7.35], [1.235, 4.859, 11.767], [3.763, 2.058, 14.134], [2.936, 9.624, 8.501], [5.341, 8.984, 8.239], [10.031, 4.957, 6.18], [2.135, 10.129, 10.78], [1.696, 6.51, 6.328], [1.543, 1.117, 11.0], [6.385, 9.017, 11.996], [4.148, 8.584, 10.719], [3.284, 7.019, 8.363], [5.412, 4.876, 8.235], [4.009, 1.263, 12.738], [0.749, 1.688, 9.706], [4.804, 6.808, 12.242], [1.871, 3.975, 6.918], [2.808, 1.865, 11.731], [6.883, 3.196, 5.954], [2.829, 5.67, 14.501], [9.699, 3.061, 13.033], [3.531, 8.483, 6.227], [9.776, 7.016, 13.245], [0.426, 2.668, 5.194], [5.552, 7.866, 11.288], [5.512, 3.273, 8.349], [0.095, 1.511, 8.181], [10.295, 5.449, 11.312], [8.856, 6.332, 16.035], [2.198, 4.957, 10.443], [0.712, 3.415, 12.442], [6.562, 4.777, 5.824], [4.491, 0.564, 9.927], [8.826, 10.163, 13.239], [8.382, 10.28, 9.185], [9.449, 0.382, 8.084], [4.343, 6.039, 6.149], [8.344, 2.953, 5.346], [9.349, 0.495, 11.976], [5.649, 2.848, 9.896], [6.939, 7.397, 17.392], [0.892, 5.282, 7.02], [4.426, 1.811, 6.107], [4.299, 2.592, 7.53], [5.72, 2.302, 5.259], [7.538, 1.965, 22.927], [0.606, 3.004, 19.225], [2.285, 0.822, 23.346], [0.508, 8.212, 19.216], [4.037, 1.972, 22.926], [9.24, 9.609, 19.727], [9.365, 0.503, 18.19], [2.282, 6.075, 23.354], [0.535, 3.225, 21.348], [9.285, 8.515, 23.296], [8.328, 8.889, 15.555], [0.507, 4.365, 17.751], [4.124, 2.963, 19.111], [5.79, 0.822, 23.35], [4.271, 4.326, 17.52], [5.747, 7.063, 19.55], [2.203, 9.607, 19.69], [7.64, 3.127, 19.193], [0.578, 1.635, 17.627], [0.532, 5.751, 21.54], [4.033, 7.225, 22.924], [2.203, 0.362, 18.008], [9.286, 9.883, 21.817], [5.747, 5.723, 18.088], [7.426, 8.484, 19.212], [5.748, 4.368, 19.683], [9.444, 5.669, 17.863], [0.636, 6.896, 17.628], [9.283, 6.073, 23.357], [0.534, 1.968, 22.927], [5.786, 9.886, 21.821], [5.952, 1.922, 18.912], [5.785, 6.078, 23.353], [5.748, 9.624, 19.666], [0.421, 9.652, 17.817], [2.4, 1.863, 19.419], [7.538, 0.5, 21.529], [5.784, 3.264, 23.301], [9.286, 3.26, 23.309], [2.284, 9.889, 21.818], [2.282, 8.516, 23.29], [0.534, 8.477, 21.337], [7.536, 7.222, 22.926], [0.534, 0.503, 21.531], [9.285, 4.632, 21.834], [7.544, 3.223, 21.348], [5.781, 8.518, 23.296], [4.122, 4.715, 14.385], [4.036, 8.477, 21.338], [2.389, 4.371, 19.532], [2.23, 5.636, 17.837], [2.297, 7.077, 19.432], [3.176, 7.269, 14.59], [5.646, 0.339, 17.456], [5.343, 9.468, 15.907], [7.54, 8.472, 21.34], [4.034, 5.75, 21.541], [8.329, 2.2, 17.424], [4.038, 0.503, 21.534], [5.785, 4.638, 21.832], [2.287, 3.263, 23.301], [9.118, 7.174, 19.155], [9.333, 4.396, 19.662], [9.349, 1.838, 19.656], [0.533, 7.224, 22.923], [2.057, 5.237, 15.828], [4.002, 8.199, 19.321], [9.284, 0.817, 23.347], [2.392, 10.24, 16.059], [7.537, 5.749, 21.54], [2.282, 4.636, 21.83], [4.037, 3.225, 21.344], [1.976, 5.633, 13.033], [8.868, 4.44, 13.253], [3.952, 9.637, 17.921], [3.994, 6.964, 17.495], [6.549, 9.799, 14.046], [2.5, 8.129, 12.445], [6.598, 7.216, 14.737], [3.636, 8.612, 16.06], [1.539, 0.968, 14.463], [8.824, 2.059, 12.022], [6.198, 5.421, 13.433], [9.834, 8.62, 14.226], [7.544, 10.08, 17.864], [6.318, 1.376, 15.725], [9.766, 2.298, 14.47], [7.882, 2.643, 15.597], [4.698, 3.103, 15.66], [7.513, 4.719, 17.843], [1.066, 9.341, 13.883], [3.737, 10.228, 13.127]]}, "notes_on_the_results": {"known_limit": "Where our DFT code holds a lanthanide's 4f shell in the core, it uses pslibrary's PAW files with an added f projector. That projector was set by agreement with VASP, so a repeat in VASP isn't wholly independent. "}, "run_times": ["melt and quench of 2 cells with the learned potential PET-MAD, 64 runs (164 atoms): 2,202 to 6,378 s each on 4 vCPUs (AMD EPYC, Intel Xeon).", "r²SCAN relaxation in our DFT code, 128 runs (164 atoms): 132 to 704 s each on 16 vCPUs (AMD EPYC, Intel Xeon).", "HSE06 single point in our DFT code, 4 runs (164 atoms): 435 to 778 s each on 16 vCPUs (AMD EPYC)."]}